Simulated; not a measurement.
{"formula": "Sr4Al6O12(SO4)", "space_group": "I-43m", "property": "Raman spectrum", "method": {"name": "harmonic modes at Γ, from force constants, Born charges and Raman tensors by perturbation theory in r²SCAN, with Placzek's formula for a powder's areas at 532 nm and 300 K, off resonance", "program": "The DFT code, with our own scripts for the modes, their symmetries and their areas", "known_error": "In our tests on 40 insulators, half of 110 measured Raman lines were met within 1.4%, and nine in ten within 7%; none of those crystals had an imaginary mode at Γ."}, "notes": ["Strongest means of largest area. Widths aren't calculated, and a narrow line may stand taller.", "Only a few kinds of bond are examined in naming a mode's motion, so it may also stretch others.", "Stability away from Γ wasn't calculated.", "The remaining notes are on the crystal's structure and ground state.", "A real form can lie above another if it is made at high pressure or temperature. DFT can also misrank two forms, as r²SCAN puts rutile above anatase, and hcp Co above bcc.", "The gap in r²SCAN is typically 20 to 30% too narrow, by our tests."], "caution": "Some of these results are doubtful; see the notes after them.", "values": {"lines_allowed_by_symmetry": 22, "strongest_line_cm-1": null, "strongest_line_percent_of_area": null, "strongest_line_efficiency_1e-9_per_cm_per_sr": null, "total_efficiency_1e-9_per_cm_per_sr": null, "lines": [{"frequency_cm-1": 75, "symmetry": "T2", "area_percent_of_strongest": null, "kinetic_energy_and_motion": "O 50%, Sr 36%"}, {"frequency_cm-1": 79, "symmetry": "A1", "area_percent_of_strongest": null, "kinetic_energy_and_motion": "Sr 86%"}, {"frequency_cm-1": 91, "symmetry": "T2", "area_percent_of_strongest": null, "kinetic_energy_and_motion": "O 57%, Sr 21%, S 17%"}, {"frequency_cm-1": 103, "symmetry": "T2", "area_percent_of_strongest": null, "kinetic_energy_and_motion": "Sr 64%, O 23%"}, {"frequency_cm-1": 119, "symmetry": "E", "area_percent_of_strongest": null, "kinetic_energy_and_motion": "Sr 99%"}, {"frequency_cm-1": 192, "symmetry": "T2", "area_percent_of_strongest": null, "kinetic_energy_and_motion": "O 52%, Sr 30%, Al 18%"}, {"frequency_cm-1": 209, "symmetry": "A1", "area_percent_of_strongest": null, "kinetic_energy_and_motion": "O 87%"}, {"frequency_cm-1": 289, "symmetry": "E", "area_percent_of_strongest": null, "kinetic_energy_and_motion": "O 90%"}, {"frequency_cm-1": 290, "symmetry": "T2", "area_percent_of_strongest": null, "kinetic_energy_and_motion": "O 94%"}, {"frequency_cm-1": 393, "symmetry": "T2", "area_percent_of_strongest": null, "kinetic_energy_and_motion": "O 56%, Al 43%"}, {"frequency_cm-1": 405, "symmetry": "T2", "area_percent_of_strongest": null, "kinetic_energy_and_motion": "O 78%, Al 19%"}, {"frequency_cm-1": 428, "symmetry": "A1", "area_percent_of_strongest": null, "kinetic_energy_and_motion": "O 99%"}, {"frequency_cm-1": 432, "symmetry": "E", "area_percent_of_strongest": null, "kinetic_energy_and_motion": "O 98%; bends SO₄ groups"}, {"frequency_cm-1": 452, "symmetry": "E", "area_percent_of_strongest": null, "kinetic_energy_and_motion": "O 92%"}, {"frequency_cm-1": 513, "symmetry": "E", "area_percent_of_strongest": null, "kinetic_energy_and_motion": "Al 69%, O 31%"}, {"frequency_cm-1": 599, "symmetry": "T2", "area_percent_of_strongest": null, "kinetic_energy_and_motion": "O 77%, S 22%; bends SO₄ groups"}, {"frequency_cm-1": 631, "symmetry": "T2", "area_percent_of_strongest": null, "kinetic_energy_and_motion": "Al 76%, O 24%; stretches Al–O"}, {"frequency_cm-1": 683, "symmetry": "T2", "area_percent_of_strongest": null, "kinetic_energy_and_motion": "Al 74%, O 26%; stretches Al–O"}, {"frequency_cm-1": 870, "symmetry": "T2", "area_percent_of_strongest": null, "kinetic_energy_and_motion": "O 75%, Al 25%; stretches Al–O"}, {"frequency_cm-1": 920, "symmetry": "E", "area_percent_of_strongest": null, "kinetic_energy_and_motion": "O 89%; stretches Al–O"}, {"frequency_cm-1": 967, "symmetry": "A1", "area_percent_of_strongest": null, "kinetic_energy_and_motion": "O 100%; stretches S–O symmetrically"}, {"frequency_cm-1": 1125, "symmetry": "T2", "area_percent_of_strongest": null, "kinetic_energy_and_motion": "O 55%, S 45%; stretches S–O antisymmetrically"}], "optical_modes_by_where_symmetry_allows_them": {"Raman": "4A1 + 6E", "Raman and infrared": "12T2", "neither Raman nor infrared": "2A2 + 8T1"}, "mean_electronic_permittivity": 2.52}, "structure": {"cell": {"a": 9.331}, "sites": [["Sr", "8c", 0.1966, 0.1966, 0.1966], ["Al", "12d", 0.25, 0.5, 0], ["S", "2a", 0, 0, 0], ["O", "8c", 0.4081, 0.4081, 0.4081], ["O", "24g", 0.153, 0.153, 0.454]], "relaxed_in": "r²SCAN", "starting_structure": "a calculated one from the Open Quantum Materials Database"}, "ground_state": {"method": "r²SCAN", "program": "dft", "energy_above_hull_meV_per_atom": 23, "magnetic_order": "none"}, "notes_on_the_results": {"notes": ["By the unsettled areas, the line of largest area, at 967 cm⁻¹ and of symmetry A1, has an efficiency of 21.9 × 10⁻⁹ per cm and steradian, and 32% of the area of all the transverse lines. Together, they have 69.1 × 10⁻⁹ per cm and steradian.", "No strongest line or area counts as a value, since the structure is unstable as calculated.", "In the vibration at 967 cm⁻¹, with the largest move of an atom taken as 0.1 Å, the first-order changes of length include +0.10 Å for S–O (1.49 Å long).", "For the three strongest lines by the unsettled areas, the sites with at least 15% of the kinetic energy are: O1 (100%) in the A1 line at 967 cm⁻¹; Sr (99%) in the E line at 119 cm⁻¹; O1 (77%) and S (22%) in the T2 line at 599 cm⁻¹. An element's sites are numbered in the structure's order.", "An imaginary frequency means that in r²SCAN the crystal would distort along that vibration. Moving the atoms along the vibration at 94i cm⁻¹ would lower the space group to I-4, R3 or Cm, or further, depending on how its components are combined.", "Polar modes are given at their transverse frequencies, with only the Raman area that is scattered within about 15 cm⁻¹ of those. Their longitudinal and oblique waves scatter at other frequencies, up to 1143 cm⁻¹, and are left out of the lines, the total and the shares.", "An imaginary mode, T1 at 94i cm⁻¹, isn't Raman-active, and so isn't among the lines.", "The remaining notes are on the crystal's structure and ground state.", "The crystal lies 23 meV per atom above another structure of this formula, in space group Aem2."]}, "run_times": {"this_property": ["r²SCAN DFPT Γ-point phonons, permittivity and Born charges with their ground state (27 atoms, 3×3×3 k-mesh, further k-points of its own for the field's response): 80 s on 16 vCPUs (Intel Xeon).", "r²SCAN DFPT Raman tensors and χ⁽²⁾ with their ground state (27 atoms, 2×2×2 k-mesh, 3×3×3 k-mesh for the density and further k-points of its own for the field's response): 70 s on 16 vCPUs (Intel Xeon).", "Together these used 40 vCPU-minutes."]}}